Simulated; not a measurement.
{"property": "adsorption energy", "adsorbate": "RuCp2", "adsorbate_name": "bis(cyclopentadienyl)ruthenium", "adsorbate_formula": "C10H10Ru", "surface": "Ru(0001), with a full layer of H in fcc hollows", "series": ["Adsorption of compounds of Ru on Ru(0001), with a full layer of H in fcc hollows, changing the ligands", "Adsorption of the compounds MCp2 on Ru(0001), with a full layer of H in fcc hollows, changing the central atom M", "Adsorption of RuCp2 on Ru(0001), changing how the surface is ended"], "definition": "The energy of the slab with one adsorbate, less those of the relaxed clean slab and the free adsorbate, so that a negative one means binding. It has no zero-point, thermal or spin–orbit term.", "method": "Plane-wave PAW DFT, with a dipole correction and Gaussian smearing of 0.2 eV, extrapolated to none. r²SCAN+rVV10 relaxed the slabs at a cutoff of 570 eV with a shifted 2×2 mesh, and their energies are single points with a shifted 3×3 mesh. rev-vdW-DF2 and vdW-DF2 each relaxed the lowest structure and its references again, with no search of its own (so a looser form may be lower in it) and with the slab scaled to its own lattice, at 510 eV (570 for vdW-DF2). The free adsorbate is in a box, at Γ with 0.01 eV of smearing, relaxed from a conformer that the learned potential OrbMol chose. The DFT code's cutoffs are the middle of a smooth edge, and its single points have its search for lower electronic states. The slab's runs have no spin, and that with the adsorbate was tested for a magnetic state.", "slab": "The slab was cut from the bulk crystal, with 4 atomic layers. The lowest 2 are held at the bulk's places. Its cell has 64 Ru and 16 H, and one adsorbate on one side, which is 0.99 per nm².", "search": "The learned potential PET-MAD with D3 and another learned potential proposed poses from 240 starts and 48 further moves. DFT took a few steps in 14 trials, and went on to relax 4. The search was for the whole molecule, and didn't look for its reactions, whose products may lie much lower. A further search with PET-MAD, from 80 more starts, let the molecule's ligands slip on its metal, and DFT's trials include its best whole poses. Starts were put in contact, so a barrier may lie between the gas and a structure here.", "known_errors": "This sort of face wasn't checked against measurements. On others r²SCAN+rVV10 mostly bound small adsorbates too strongly, with mean errors of 23% for atoms, radicals and CO on bare metals, 31% for other molecules there and 41% on bare conducting compounds. Against the RPA on its own structures, on Cu, Ru, Mo and TiN, r²SCAN+rVV10 bound molecules more strongly by 0.42 eV on average (44%, in 38 cases), and atoms and radicals by 0.45 eV (12%, in 17). rev-vdW-DF2 did so by 21% and 13%. In 70 random cases, two searches that were at least as thorough as this one differed by over 0.05 eV in five (by up to 1.2 eV, or about 50%), and in a sixth only one of them found a minimum with the molecule whole. So a lower structure is missed in a few per cent or more. In 25 cases, 1.3 to 2 times the area moved the energy by 0.02 eV on average (1%), and 0.19 at most. On ten metallic faces two more held layers moved CO's and O's energies by 0.06 eV on average (2%), and by 0.13 at most.", "adsorption_energy_eV": {"r²SCAN+rVV10": -0.61, "rev-vdW-DF2": -0.51, "vdW-DF2": -0.52}, "agreement": "The 3 functionals agree on the sign. They span 0.10 eV, or 16% of r²SCAN+rVV10's value.", "log10_of_the_desorption_rate_per_s": {"about": "Only an estimate, which takes the binding energy for the barrier. Its prefactor of 1e16 per second is assumed, and could be off by two or three powers of ten. Each 0.1 eV of error in the energy is about another, and r²SCAN+rVV10 mostly binds too strongly, so the true rate is probably higher, and may lie outside the range. A reaction may come first.", "150 °C": {"r²SCAN+rVV10": 9, "range_over_the_functionals": [9, 10]}, "300 °C": {"r²SCAN+rVV10": 11, "range_over_the_functionals": [11, 12]}}, "in_r²SCAN+rVV10": {"geometry": {"about": "A bond here is a distance within 0.4 Å of the sum of two covalent radii, or 0.3 Å with H.", "binding": "No atom of it is within bonding distance of the surface, and it has no ordinary hydrogen bond.", "pair_that_comes_nearest_to_a_bond_ang": {"adsorbate H to surface Ru": 3.05}, "height_of_its_lowest_C_over_the_outermost_Ru_ang": 3.92, "largest_move_in_the_slab_but_for_H_ang": {"Ru": 0.0}, "shortest_distance_to_its_periodic_images_ang": 5.81}, "parts_of_the_energy_eV": {"straining_the_slab": 0.0, "straining_the_adsorbate": 0.0, "between_its_periodic_images_without_the_slab": -0.01, "joining_the_two_in_those_shapes": -0.6}, "rVV10's_term_within_the_whole_eV": -0.5, "bader_charges_e": {"net_on_the_adsorbate's_atoms": 0.06}, "dipole_of_the_free_adsorbate_debye": 0.0, "work_function_clean_and_covered_eV": [5.08, 4.53], "d_band_centre_of_the_clean_site_from_the_fermi_level_eV": {"Ru": -1.82}, "structure": {"about": "In Å, from the slab's nearest atom, with z along the outward normal.", "cell_ang": [[10.788, 0.0, 0.0], [-5.394, 9.343, 0.0], [0.0, 0.0, 28.0]], "adsorbate": ["Ru -0.29 3.28 3.85", "C 1.85 3.39 4.26", "C 1.66 2.99 2.90", "C 0.95 1.75 2.90", "C 0.70 1.38 4.25", "C 1.25 2.39 5.10", "H 2.35 4.28 4.60", "H 1.99 3.53 2.03", "H 0.65 1.19 2.02", "H 0.19 0.49 4.58", "H 1.23 2.40 6.18", "C -1.29 5.17 4.25", "C -1.85 4.16 5.09", "C -2.43 3.17 4.25", "C -2.23 3.56 2.89", "C -1.53 4.80 2.89", "H -0.78 6.07 4.58", "H -1.83 4.15 6.17", "H -2.94 2.27 4.58", "H -2.57 3.02 2.02", "H -1.23 5.36 2.02"], "nearest_atoms_of_the_slab": ["H 0.00 0.00 0.00", "H 2.70 4.68 0.00", "H 1.35 2.34 -0.01", "H -1.34 2.33 0.00", "H 0.01 4.67 0.00", "H -4.04 2.34 0.00", "H -2.70 4.68 -0.01", "H -1.35 7.01 0.00", "Ru -1.35 5.45 -1.03", "Ru -2.70 3.12 -1.03", "H 2.70 0.00 0.01", "H 4.05 2.34 0.01", "Ru 1.35 0.78 -1.03", "Ru 2.70 3.12 -1.03", "H -2.69 0.00 0.01", "H 1.35 7.01 0.01", "Ru 1.35 5.46 -1.03", "Ru 0.00 3.12 -1.03", "Ru -1.35 0.78 -1.03", "H -4.04 7.01 0.01", "H -5.39 4.67 0.01"]}}, "as_the_other_functionals_relaxed_it": {"rev-vdW-DF2": {"lattice_longer_by_percent": 0.5, "distance_from_its_H_to_Ru_ang": 3.06}, "vdW-DF2": {"lattice_longer_by_percent": 3.6, "distance_from_its_H_to_Ru_ang": 3.19}}, "orbital_levels_from_the_vacuum_eV": {"about": "An empty level within 1.2 eV of the vacuum is left out.", "r²SCAN+rVV10": {"free_adsorbate": {"highest_filled": -4.82}}}, "runs_below": "They are those on the slab with its adsorbate, and any that ran out of memory. The references' had like inputs, and are left out with their warnings. The first steps were stopped after six on purpose, which the DFT code can call a failure.", "run_times": ["relaxations with a learned potential, and not DFT (101 atoms): 33 s on one shared H100.", "search for poses with the learned potential PET-MAD-S 1.6.0 and D3, 2 runs (101 atoms): 1,108 to 1,622 s each on 16 vCPUs (AMD EPYC).", "r²SCAN+rVV10 first steps from several poses in the DFT code, 4 runs (101 atoms): 634 to 1,327 s each on 8 vCPUs (AMD EPYC, Intel Xeon).", "r²SCAN+rVV10 relaxation, 4 runs (101 atoms): 102 to 137 s each on 8 vCPUs (AMD EPYC, Intel Xeon).", "r²SCAN+rVV10 single point (101 atoms): 1,228 s on 16 vCPUs (AMD EPYC).", "r²SCAN+rVV10 single point, 3 runs (101 atoms): 497 to 512 s each on 8 vCPUs (AMD EPYC).", "rev-vdW-DF2 relaxation (101 atoms): 351 s on 8 vCPUs (AMD EPYC).", "rev-vdW-DF2 single point (101 atoms): 142 s on 8 vCPUs (AMD EPYC).", "vdW-DF2 relaxation (101 atoms): 265 s on 8 vCPUs (AMD EPYC).", "vdW-DF2 single point (101 atoms): 189 s on 8 vCPUs (AMD EPYC)."]}